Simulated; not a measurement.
{"formula": "BiCd2O2(AsO4)", "space_group": "Cmc2_1", "property": "elastic stiffness", "method": {"name": "r²SCAN, from the stresses under strains of about 1% with the atoms relaxed, at 0 K", "program": "dft", "known_error": "In our tests of r²SCAN on semiconductors and insulators without moments, the bulk modulus was typically 6% from the measured one (167 crystals), and the shear modulus 4%, mostly too high (57)."}, "notes": ["The constants are the independent ones, in Voigt's notation, with x along a and y in the plane of a and b.", "The first three moduli are a polycrystal's, as Hill's means of Reuss's and Voigt's bounds, and they give the sound speeds and the Debye temperature. The hydrostatic bulk modulus is a single crystal's, in the limit of zero pressure. The minimum conductivity is Cahill's estimate of what vibrations alone would carry in the same solid fully disordered, at high temperature, and isn't the crystal's.", "An elastically stable crystal can still have unstable vibrations.", "The values leave out spin–orbit coupling."], "caution": "Some of these results are doubtful; see the notes after them.", "structure": {"cell": {"a": 8.658, "b": 11.981, "c": 5.462}, "sites": [["Bi", "4a", 0, 0.0943, 0], ["Cd", "8b", 0.1961, 0.3961, 0.0049], ["As", "4a", 0, 0.3172, 0.5444], ["O", "4a", 0, 0.3212, 0.2327], ["O", "4a", 0, 0.444, 0.6856], ["O", "8b", 0.1544, 0.0021, 0.2596], ["O", "8b", 0.1609, 0.2537, 0.6526]], "relaxed_in": "r²SCAN", "starting_structure": "a calculated one from the Materials Project"}, "values": {"bulk_modulus_GPa": 68.7, "shear_modulus_GPa": 26.5, "young_modulus_GPa": 70.5, "poisson_ratio": 0.33, "elastically_stable": true, "elastic_constants_GPa": {"C11": 145, "C12": 29.6, "C13": 68.1, "C22": 69.0, "C23": 52.7, "C33": 192, "C44": 29.4, "C55": 30.6, "C66": 9.8}, "density_g_per_cm3": 7.09, "hydrostatic_bulk_modulus_GPa": 58.9, "bulk_modulus_bounds_GPa": [58.9, 78.5], "shear_modulus_bounds_GPa": [22.1, 31.0], "universal_anisotropy_index": 2.3, "bulk_over_shear_modulus": 2.59, "young_moduli_along_x_y_z_GPa": [118, 53.5, 136], "linear_compressibilities_along_x_y_z_per_TPa": [4.23, 12.5, 0.29], "longitudinal_sound_speed_km_per_s": 3.83, "transverse_sound_speed_km_per_s": 1.93, "mean_sound_speed_km_per_s": 2.17, "debye_temperature_K": 267, "minimum_lattice_thermal_conductivity_W_per_m_K": 0.73}, "ground_state": {"method": "r²SCAN", "program": "dft", "energy_above_hull_meV_per_atom": 0, "magnetic_order": "none"}, "notes_on_the_results": {"notes": ["The crystal is so anisotropic that its polycrystal's shear modulus, and what follows from that, is only a rough guide.", "The remaining notes are on the crystal's structure and ground state.", "Without spin–orbit coupling, a wide gap in r²SCAN of an oxide of Bi is typically within about 10% of the measured edge of absorption."]}, "run_times": {"this_property": ["r²SCAN relaxation in a fixed cell for the elastic constants, 7 runs (20 atoms, 72 k-points): from 45 s (2 steps) to 3.6 min (6 steps) on 4 vCPUs (Intel Xeon), summing to 13 min."]}}